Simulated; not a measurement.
{"fragment": "cyclo[CH(CH2CH3)CH2CH2CH2CH2]", "formula": "C7H14", "face": "NiAl(100)", "about": "Part of a network of reactions for the thermal atomic layer deposition of NiAl on itself. The slab was cut from the crystal at rev-vdW-DF2's lattice (a = 2.881 Å), and is 8.6 Å thick, with its lowest 57% of atoms held and Al outermost. In rev-vdW-DF2 its surface energy is 26% above that of the lowest face that was tried, (110), at chemical potentials midway between those of the film's equilibria with its two neighbouring solids. In rev-vdW-DF2's tests of this slab with Cl, CO and an adatom, a finer k-mesh than the energies' moved an energy of adsorption by up to 0.02 eV (1.4%), a wider cell (where the site was the same) by 0.007 eV (0.4%), and more held layers by 0.03 eV (1.9%), where the percentages are of those energies' mean size.", "method": "Plane-wave PAW DFT. rev-vdW-DF2 made the structures and vibrations, from starts that learned potentials proposed, and r²SCAN+rVV10, optB88-vdW and RPBE are single points on those structures. optB88-vdW is close kin to rev-vdW-DF2, so their agreement shows little, and RPBE has no dispersion, so it binds large fragments too weakly. A star marks what is adsorbed. Each fragment is alone in its cell on a clean face, where a film that grows is crowded and rough. Energies are electronic, with no zero-point energy unless they say so. The slab is Al48Ni36, with its lowest 48 atoms held, in a cell of 1.00 nm² by 27.5 Å, with a dipole correction. Its k-mesh is 2×2 shifted for structures and 3×3 shifted for energies, which are extrapolated from a Gaussian smearing of 0.2 eV. Each energy had a search for lower electronic states. rev-vdW-DF2's also tested for a magnet, and the other methods have spin only where it found one. Free molecules and solids were relaxed in rev-vdW-DF2 too, in cells and meshes of their own, and each method has one cutoff for them and the slab. Atoms count as bonded within 1.22 times the sum of their covalent radii plus 0.1 Å, and hollows of different stacking aren't told apart. Wavenumbers are with the slab held still, so by the reduced mass the stretch of a bond to one of its atoms is too low, by up to about half where that atom is much the lighter.", "search": "The learned potential PET-MAD relaxed 112 starts, which were made by docking it at random sites. It then tried 96 changes to the lowest. Another learned potential relaxed 144 more starts. DFT relaxed 5 of the proposed structures.", "known_errors": ["Against 9 binding energies of H, O and small molecules on Ru, Rh and Ir, derived from measurements, the mean absolute error was 0.33 eV (29% of the mean size) in rev-vdW-DF2, 0.49 (43%) in r²SCAN+rVV10, 0.33 (29%) in optB88-vdW and 0.29 (25%) in RPBE. In rev-vdW-DF2, all of them were too strong. RPBE's error is mostly that of NH₃ and two alkanes, which it binds too weakly or not at all. In rev-vdW-DF2, 7 differences between them of over 0.2 eV (0.61 on average) were 25% off, and 100% had the right sign. So rev-vdW-DF2 missed our pass mark (0.2 eV and 25%, with differences under 50% off and 85% right in sign). Trends between faces are barely tested. No measured case had a halogen, a precursor or a large ligand, or was on Mo or a compound.", "A random 75 early fragments were searched again, about three times as hard and from another seed. In rev-vdW-DF2 that found a state over 0.1 eV lower (3% of a mean formation energy) in 6 of them, by at most 0.8 eV. The larger ones among them had had about 50 to 65 starts on PET-MAD, where later ones have 112."], "adsorption_energy_eV": {"reaction": "cyclo[CH(CH2CH3)CH2CH2CH2CH2](g) → cyclo[CH(CH2CH3)CH2CH2CH2CH2]*", "rev-vdW-DF2": -0.55, "r²SCAN+rVV10": -0.53, "optB88-vdW": -0.66, "RPBE": 0.24, "range": "0.90 eV, 182% of their mean size (0.13 eV without RPBE)", "signs": "differ, but only by RPBE's"}, "formation_energy_eV": {"reaction": "7 CH4(g) → cyclo[CH(CH2CH3)CH2CH2CH2CH2]* + 7 H2(g)", "rev-vdW-DF2": 4.08, "r²SCAN+rVV10": 4.74, "optB88-vdW": 4.0, "RPBE": 5.91, "range": "1.91 eV, 41% of their mean size (0.74 eV without RPBE)", "signs": "agree"}, "desorption": {"about": "Whole, by detailed balance with an ideal gas, assuming that every collision sticks with no barrier, on 15 sites a nm². It may react sooner. The adsorbate's atoms vibrate harmonically on a rigid slab, with imaginary modes and those under 50 cm⁻¹ raised to that, which understates the entropy of what is loosely bound.", "°C": [200, 300, 400], "rev-vdW-DF2_zero_point_change_on_adsorbing_eV": -0.04, "free_energy_of_adsorption_at_10_Pa_eV": {"rev-vdW-DF2": [0.66, 0.9, 1.15], "r²SCAN+rVV10": [0.67, 0.92, 1.17], "optB88-vdW": [0.55, 0.8, 1.04]}, "log10_rate_constant_per_s": {"rev-vdW-DF2": [10.9, 11.8, 12.4], "r²SCAN+rVV10": [11.1, 12.0, 12.6], "optB88-vdW": [9.8, 10.9, 11.7], "range": [1.3, 1.1, 0.9]}, "unbound_at_this_structure_or_too_weakly_bound_for_a_rate_in": ["RPBE"]}, "in_rev-vdW-DF2": {"bonded": "no bond to the slab", "bonds_to_the_slab_Å": "none, and the nearest contact is 2.39 Å", "own_bonds_Å": {"C1–C5": 1.53, "C5–C8": 1.52, "C8–C10": 1.54, "C10–C13": 1.55, "C13–C16": 1.54, "C8–C19": 1.53, "C16–C19": 1.53}, "bader_charge_e": -0.15, "bader_charges_e": {"C1": 0.02, "C5": 0.05, "C8": 0.04, "C10": 0.02, "C13": 0.03, "C16": 0.03, "C19": 0.03}, "work_function_eV": {"clean": 4.22, "with_it": 3.78}, "largest_move_of_a_slab_atom_Å": 0.05, "wavenumbers_cm-1": "23 36 39 57 58 75 84 126 183 210 244 383 414 532 595 737 745 794 845 882 902 926 935 954 998 1018 1031 1081 1121 1154 1161 1177 1219 1223 1244 1248 1270 1271 1288 1314 1324 1358 1411 1416 1425 1429 1440 1445 1447 2614 2787 2866 2893 2897 2909 2919 2929 2948 2973 2974 2983 2989 3005", "poses_and_their_eV_above_it_on_the_structures_mesh": [["no bond to the slab", 0.0], ["no bond to the slab", 0.04]], "structure_Å": "C1 0.00 0.00 3.87; H2 -0.76 0.73 4.20; H3 0.26 0.24 2.83; H4 0.90 0.15 4.48; C5 -0.52 -1.43 3.99; H6 -1.48 -1.52 3.45; H7 -0.74 -1.67 5.05; C8 0.44 -2.49 3.46; H9 0.58 -2.29 2.36; C10 -0.06 -3.94 3.61; H11 -0.69 -4.02 4.51; H12 -0.71 -4.23 2.76; C13 1.20 -4.83 3.72; H14 1.21 -5.38 4.68; H15 1.24 -5.60 2.93; C16 2.40 -3.87 3.64; H17 3.27 -4.20 4.22; H18 2.75 -3.79 2.59; C19 1.85 -2.51 4.07; H20 1.77 -2.46 5.17; H21 2.48 -1.67 3.74"}, "run_times": ["a search for a fragment's poses with the learned potential PET-MAD (105 atoms): 654 s on 16 vCPUs (AMD EPYC).", "relaxations with a learned potential, and not DFT (105 atoms): 29 s on one shared H100.", "rev-vdW-DF2 relaxation of a slab, 6 runs (84 to 105 atoms): 53 to 277 s each on 16 vCPUs (AMD EPYC, Intel Xeon).", "rev-vdW-DF2 single point on a slab, with a search for lower electronic states, 3 runs (84 to 105 atoms): 37 to 904 s each on 16 vCPUs (AMD EPYC, Intel Xeon).", "r²SCAN+rVV10 single point on a slab, with a search for lower electronic states, 2 runs (84 to 105 atoms): 130 to 512 s each on 16 vCPUs (AMD EPYC, Intel Xeon).", "optB88-vdW single point on a slab, with a search for lower electronic states, 2 runs (84 to 105 atoms): 64 to 73 s each on 16 vCPUs (Intel Xeon).", "RPBE single point on a slab, with a search for lower electronic states, 2 runs (84 to 105 atoms): 44 to 52 s each on 16 vCPUs (Intel Xeon).", "rev-vdW-DF2 force constants of an adsorbate by finite differences in the DFT code, 4 runs (105 atoms): 335 to 699 s each on 16 vCPUs (AMD EPYC)."]}